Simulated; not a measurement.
{"formula": "CaMnIrSi2", "space_group": "I-4m2", "property": "magnetic ground state among collinear orders", "method": {"name": "r²SCAN", "program": "dft", "known_error": "On metals of V to Ni other than oxides and halides in our tests, it told rightly whether a magnet has a net moment or is an antiferromagnet in 82 of 96, made strong magnets' net moments 14% too large on average, and gave moments to 13 of 22 that have no magnetic order. Its competing phases and elements may have used one too. Put on one zero, their energies agreed within 0.13 meV per atom in nine of ten, but about one magnetic run in fifty ended in another state."}, "notes": ["The moments are spins alone, and a site's is that within a sphere whose radius is about 0.4 of its atom's shortest bond.", "The values with spin–orbit coupling rest on a further run, with no atom moved and the spins started along c. All the others leave it out.", "The polarisation is averaged over about 0.1 eV.", "Moments that are too large can reverse the polarisation's sign, as they do in iron.", "In our tests r²SCAN made most magnetic metals' net moments too large, a few by over half. A weak moment can be several times too large, and even a large one may not be real."], "caution": "Some of these results are doubtful; see the notes after them.", "values": {"magnetic_order": "ferromagnetic", "kind_of_order_is_decided_in_this_method": true, "net_moment_μB_per_formula_unit": 2.68, "magnetisation_T": 0.38, "site_moments_μB": {"Ca": -0.04, "Mn": 2.93, "Ir": -0.03, "Si": -0.08}, "spin_polarisation_at_fermi_level_percent": 7, "with_spin_orbit": {"sizes_of_spin_moments_μB": {"Mn": 2.94}, "net_spin_moment_μB_per_formula_unit": 2.7}, "without_it_on_the_same_k_points": {"sizes_of_spin_moments_μB": {"Mn": 2.93}, "net_spin_moment_μB_per_formula_unit": 2.7}, "list_of_orders": [{"order": "parallel spins", "energy_meV_per_magnetic_atom": 0}, {"order": "spins opposed in 1/4 of the Mn–Mn pairs at 3.99 Å and 1/4 at 5.91 Å", "energy_meV_per_magnetic_atom": 22}, {"order": "spins opposed in half of the Mn–Mn pairs at 3.99 Å and half at 5.91 Å", "energy_meV_per_magnetic_atom": 43}, {"order": "spins opposed in none of the Mn–Mn pairs at 3.99 Å and all at 5.91 Å", "energy_meV_per_magnetic_atom": 55}, {"order": "spins opposed in all of the Mn–Mn pairs at 3.99 Å and half at 5.91 Å", "energy_meV_per_magnetic_atom": 165}]}, "structure": {"cell": {"a": 3.988, "c": 10.387}, "sites": [["Ca", "2a", 0, 0, 0], ["Mn", "2c", 0, 0.5, 0.25], ["Ir", "2d", 0, 0.5, 0.75], ["Si", "4e", 0, 0, 0.3803]], "relaxed_in": "r²SCAN", "starting_structure": "a calculated one from the Alexandria database"}, "ground_state": {"method": "r²SCAN", "program": "dft", "energy_above_hull_meV_per_atom": 0}, "notes_on_the_results": {"notes": ["By their coarse meshes of k-points, the list's energies can be several meV off.", "This is the lowest state found from six collinear starts. The list's distances and energies, per Mn, are from rougher runs with fewer k-points, on the structure relaxed from parallel spins. With the two compared states relaxed and with the full k-points, the best other state of short period lies 36 meV per Mn higher. An order that turns over less often, as with two layers up and two down, lies closer to parallel spins, at +19.6 meV per Mn with the full k-points, but isn't counted as the best other state. The list leaves out the state without moments, which lies at +1173."]}}